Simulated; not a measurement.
{"formula": "C12H11IN2O", "space_group": "P-1", "property": "electric field gradients and quadrupole couplings", "method": {"name": "r²SCAN+rVV10", "program": "dft", "known_error": "In our tests on 74 crystals, 83 quadrupole couplings of various elements lay typically 10% from the measured ones, and within 25% four times in five, though small ones can be far off."}, "notes": ["The gradients are for atoms at rest. Vzz is the tensor's principal value of largest size. A coupling is the size of eQVzz/h, for the isotope's tabulated quadrupole moment Q (Stone, IAEA, INDC(NDS)-0833, 2021). A site's number counts its element's sites in the structure's order.", "Spin–orbit coupling is left out, which can move the gradients at and beside I. In our tests it moved some heavy elements' by next to nothing, and Bi's in Bi₂Se₃ by over half.", "Our tests had no ²H, and no ¹⁴N in a molecule. Where water or a CH₃, NH₃ or NH₄ group turns, a measured coupling is an average, and can be far smaller.", "The remaining notes are on the crystal's structure and ground state.", "In a crystal of molecules, the gap in r²SCAN+rVV10 was typically 35 to 45% narrower than by G₀W₀ in our tests."], "caution": "Some of these results are doubtful; see the notes after them.", "structure": {"cell": {"a": 7.099, "b": 7.24, "c": 11.892, "alpha": 75.07, "beta": 74.7, "gamma": 76.98}, "sites": [["C", "2i", 0.0326, 0.2499, 0.4146], ["C", "2i", 0.0546, 0.2336, 0.5281], ["C", "2i", 0.1177, 0.7672, 0.3686], ["C", "2i", 0.1754, 0.3009, 0.1944], ["C", "2i", 0.1986, 0.2695, 0.3196], ["C", "2i", 0.2526, 0.0319, 0.7433], ["C", "2i", 0.2749, 0.2046, 0.6607], ["C", "2i", 0.2838, 0.0159, 0.8561], ["C", "2i", 0.3345, 0.3552, 0.6875], ["C", "2i", 0.3431, 0.164, 0.8856], ["C", "2i", 0.3705, 0.3332, 0.7998], ["C", "2i", 0.4075, 0.2319, 0.4472], ["H", "2i", 0.0426, 0.4062, 0.1795], ["H", "2i", 0.1129, 0.7459, 0.5993], ["H", "2i", 0.1042, 0.9012, 0.3014], ["H", "2i", 0.1271, 0.6497, 0.3241], ["H", "2i", 0.2175, 0.9126, 0.718], ["H", "2i", 0.3071, 0.3472, 0.1317], ["H", "2i", 0.2532, 0.7511, 0.3992], ["H", "2i", 0.1569, 0.1658, 0.1763], ["H", "2i", 0.3558, 0.4871, 0.6209], ["H", "2i", 0.3679, 0.1489, 0.9737], ["H", "2i", 0.4199, 0.4495, 0.8203], ["O", "2i", 0.4276, 0.7895, 0.5314], ["N", "2i", 0.2397, 0.2259, 0.5441], ["N", "2i", 0.3772, 0.2647, 0.335], ["I", "2i", 0.2346, 0.7622, 0.9855]], "relaxed_in": "r²SCAN+rVV10", "starting_structure": "a measured one from the Crystallography Open Database"}, "values": {"sites": {"C1": {"Vzz_1e21_V_per_m2": 1.4, "asymmetry": 0.25}, "C2": {"Vzz_1e21_V_per_m2": -3.69, "asymmetry": 0.82}, "C3": {"Vzz_1e21_V_per_m2": 1.26, "asymmetry": 0.83}, "C4": {"Vzz_1e21_V_per_m2": -0.66, "asymmetry": 0.9}, "C5": {"Vzz_1e21_V_per_m2": 4.19, "asymmetry": 0.27}, "C6": {"Vzz_1e21_V_per_m2": 2.47, "asymmetry": 0.18}, "C7": {"Vzz_1e21_V_per_m2": -2.86, "asymmetry": 0.46}, "C8": {"Vzz_1e21_V_per_m2": -3.11, "asymmetry": 0.51}, "C9": {"Vzz_1e21_V_per_m2": 2.97, "asymmetry": 0.19}, "C10": {"Vzz_1e21_V_per_m2": 2.61, "asymmetry": 0.22}, "C11": {"Vzz_1e21_V_per_m2": 3.11, "asymmetry": 0.08}, "C12": {"Vzz_1e21_V_per_m2": -2.63, "asymmetry": 0.74}, "H1": {"Vzz_1e21_V_per_m2": 2.74, "asymmetry": 0.03, "isotope": "2H", "quadrupole_coupling_size_MHz": 0.19, "highest_NQR_line_MHz": 0.144}, "H2": {"Vzz_1e21_V_per_m2": 2.79, "asymmetry": 0.1, "isotope": "2H", "quadrupole_coupling_size_MHz": 0.192, "highest_NQR_line_MHz": 0.149}, "H3": {"Vzz_1e21_V_per_m2": 2.87, "asymmetry": 0.04, "isotope": "2H", "quadrupole_coupling_size_MHz": 0.198, "highest_NQR_line_MHz": 0.15}, "H4": {"Vzz_1e21_V_per_m2": 2.79, "asymmetry": 0.03, "isotope": "2H", "quadrupole_coupling_size_MHz": 0.193, "highest_NQR_line_MHz": 0.146}, "H5": {"Vzz_1e21_V_per_m2": 2.88, "asymmetry": 0.08, "isotope": "2H", "quadrupole_coupling_size_MHz": 0.199, "highest_NQR_line_MHz": 0.153}, "H6": {"Vzz_1e21_V_per_m2": 2.78, "asymmetry": 0.02, "isotope": "2H", "quadrupole_coupling_size_MHz": 0.192, "highest_NQR_line_MHz": 0.145}, "H7": {"Vzz_1e21_V_per_m2": 2.68, "asymmetry": 0.05, "isotope": "2H", "quadrupole_coupling_size_MHz": 0.185, "highest_NQR_line_MHz": 0.141}, "H8": {"Vzz_1e21_V_per_m2": 2.77, "asymmetry": 0.04, "isotope": "2H", "quadrupole_coupling_size_MHz": 0.192, "highest_NQR_line_MHz": 0.146}, "H9": {"Vzz_1e21_V_per_m2": 2.76, "asymmetry": 0.05, "isotope": "2H", "quadrupole_coupling_size_MHz": 0.191, "highest_NQR_line_MHz": 0.146}, "H10": {"Vzz_1e21_V_per_m2": 2.9, "asymmetry": 0.07, "isotope": "2H", "quadrupole_coupling_size_MHz": 0.2, "highest_NQR_line_MHz": 0.154}, "H11": {"Vzz_1e21_V_per_m2": 2.82, "asymmetry": 0.05, "isotope": "2H", "quadrupole_coupling_size_MHz": 0.195, "highest_NQR_line_MHz": 0.149}, "O": {"Vzz_1e21_V_per_m2": -14.0, "asymmetry": 0.43, "isotope": "17O", "quadrupole_coupling_size_MHz": 8.64, "highest_NQR_line_MHz": 2.51}, "N1": {"Vzz_1e21_V_per_m2": -6.29, "asymmetry": 0.15, "isotope": "14N", "quadrupole_coupling_size_MHz": 3.11, "highest_NQR_line_MHz": 2.45}, "N2": {"Vzz_1e21_V_per_m2": -8.13, "asymmetry": 0.14, "isotope": "14N", "quadrupole_coupling_size_MHz": 4.02, "highest_NQR_line_MHz": 3.16}, "I": {"Vzz_1e21_V_per_m2": 107, "asymmetry": 0.06, "Vzz_axis": "towards a neighbouring C", "isotope": "127I", "quadrupole_coupling_size_MHz": 1776, "highest_NQR_line_MHz": 532}}}, "ground_state": {"method": "r²SCAN+rVV10", "program": "dft", "energy_above_hull_meV_per_atom": 231, "magnetic_order": "none"}, "notes_on_the_results": {"notes": ["By Löwdin's projections, I's p orbital along the axis of Vzz holds 1.11 electrons, and the two across it 1.94 each on average. These counts move charge from anions to cations, so they compare only between sites with like neighbours, and to about 0.03 electron. In our tests such counts followed large changes of a gradient, but not always those of about 10%.", "Where the asymmetry is near 1, Vzz's sign and axis say little.", "The remaining notes are on the crystal's structure and ground state.", "Its volume ends 8% smaller than in the measured structure from which it began. The calculation leaves out thermal and zero-point expansion."]}, "run_times": {"this_property": ["r²SCAN+rVV10 single point with electric field gradients (54 atoms, 90 k-points): 27 s on 16 vCPUs (AMD EPYC).", "r²SCAN+rVV10 single point (54 atoms, 90 k-points): 46 s on 16 vCPUs (AMD EPYC).", "Together these used 19 vCPU-minutes."]}}